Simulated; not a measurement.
{"step": "SiOC(CH3)(CHC(CH3)(O))* → acac* + Si*", "abbreviations": {"acac": "acetylacetonate, C5H7O2"}, "face": "Pt(111)", "about": "Part of a network of reactions for the thermal atomic layer deposition of Pt on itself. The slab was cut from the crystal at rev-vdW-DF2's lattice (a = 3.954 Å), and is 6.8 Å thick, with its lowest 50% of atoms held. In rev-vdW-DF2's tests of this slab with Cl, CO and an adatom, a finer k-mesh than the energies' moved an energy of adsorption by up to 0.02 eV (1.5%), a wider cell (where the site was the same) by 0.03 eV (1.7%), and more held layers by 0.04 eV (2.7%), where the percentages are of those energies' mean size.", "method": "Plane-wave PAW DFT in our DFT code. rev-vdW-DF2 made the structures and vibrations, from starts that learned potentials proposed, and r²SCAN+rVV10, optB88-vdW and RPBE are single points on those structures. optB88-vdW is close kin to rev-vdW-DF2, so their agreement shows little, and RPBE has no dispersion, so it binds large fragments too weakly. A star marks what is adsorbed. Each fragment is alone in its cell on a clean face, where a film that grows is crowded and rough. Energies are electronic, with no zero-point energy unless they say so. The slab is Pt76, with its lowest 38 atoms held, in a cell of 1.29 nm² by 25 Å, with a dipole correction. Its k-mesh is 2×2 shifted for structures and 3×3 shifted for energies, which are extrapolated from a Gaussian smearing of 0.2 eV. Each energy had a search for lower electronic states. rev-vdW-DF2's also tested for a magnet, and the other methods have spin only where it found one. Wavenumbers are with the slab held still, so by the reduced mass the stretch of a bond to one of its atoms is too low, by up to about half where that atom is much the lighter. Reactants and products are each at their lowest found, and apart, from runs that aren't among those timed here. Atoms count as bonded within 1.22 times the sum of their covalent radii plus 0.1 Å, and hollows of different stacking aren't told apart.", "search": "The learned potential PET-MAD began 18 scans and 40 guesses with the bonds half made, and refined the lowest, which it also tried at 24 other places. Another learned potential climbed from 32 copies of the lowest tops. DFT tried 4 of the lowest paths, and a lower one may exist. Moves between sites and conformers are taken to be faster than the step. One calculator jumped between all these structures, which is the likely cause of any warning on its trajectory's energy.", "known_errors": ["Against 15 barriers of small molecules on Ru, Rh, Ir and NiAl, derived from measurements (three are those of functionals that match molecular beams, one of them RPBE), the mean absolute error was 0.41 eV (46% of the mean size) in rev-vdW-DF2, 0.50 (55%) in r²SCAN+rVV10, 0.35 (39%) in optB88-vdW and 0.16 (18%) in RPBE. On average rev-vdW-DF2 put the 7 from the gas 0.56 eV (77%) too low, the 5 splittings on the surface 0.29 eV (31%) too low and the 3 recombinations 0.28 eV (22%) too high. In rev-vdW-DF2, 29 differences between them of over 0.2 eV (0.87 on average) were 58% off, and 86% had the right sign. So rev-vdW-DF2 missed our pass mark (0.2 eV and 25%, with differences under 50% off and 85% right in sign). RPBE met it. Trends between faces are barely tested. No measured case had a halogen, a precursor or a large ligand, or was on Mo or a silicide.", "A random 162 steps were searched again on PET-MAD alone, about three times as hard and from another seed. In rev-vdW-DF2 its top was over 0.1 eV lower (about 14% of a typical barrier) in 24, and that much higher in 11. Only 10 of the lower ones were converged saddles that lead to the products, and those were at most 0.5 eV lower.", "As a test of the program alone, VASP made r²SCAN+rVV10 single points on the same structures for 1099 steps of smaller fragments without spin. Its barriers differed from our DFT code's by a mean 0.004 eV (0.6% of their mean size), and by at most 0.03."], "outcome": "The top is a saddle that was converged on DFT's forces, with a negative curvature along its mode. DFT relaxations from its two sides gave the structures before and after it. Those could stop at 0.05 eV/Å, so either may be a shelf and no true minimum.", "top_above_the_reactants_eV": {"rev-vdW-DF2": 0.93, "r²SCAN+rVV10": 1.18, "optB88-vdW": 0.88, "RPBE": 0.67, "range": "0.51 eV, 56% of their mean size (0.30 eV without RPBE)"}, "reaction_energy_eV": {"rev-vdW-DF2": 0.68, "r²SCAN+rVV10": 0.77, "optB88-vdW": 0.7, "RPBE": 0.66, "range": "0.11 eV, 16% of their mean size (0.09 eV without RPBE)", "signs": "agree"}, "rates": {"about": "By transition-state theory, at kT/h over the highest in free energy of the top and the two sides, with no tunnelling, diffusion or count of equivalent paths. Where two fragments meet, a constant is per site, and is to be multiplied by both coverages. The adsorbate's atoms vibrate harmonically on a rigid slab, with imaginary modes and those under 50 cm⁻¹ raised to that, which understates the entropy of what is loosely bound.", "°C": [200, 300, 400], "forward": {"rev-vdW-DF2_zero_point_change_to_the_top_eV": -0.03, "rev-vdW-DF2_prefactor_over_the_top_at_300_°C_per_s": "4.4e+13", "log10_rate_constant_per_s": {"rev-vdW-DF2": [4.0, 5.7, 7.0], "r²SCAN+rVV10": [1.3, 3.5, 5.1], "optB88-vdW": [4.5, 6.2, 7.3], "RPBE": [6.3, 7.6, 8.5], "range": [5.0, 4.1, 3.4], "range_without_RPBE": [3.2, 2.7, 2.2]}}, "backward": {"rev-vdW-DF2_zero_point_change_to_the_top_eV": -0.02, "rev-vdW-DF2_prefactor_over_the_top_at_300_°C_per_s": "3.3e+13", "log10_rate_constant_per_s": {"rev-vdW-DF2": [10.9, 11.4, 11.7], "r²SCAN+rVV10": [9.3, 10.1, 10.6], "optB88-vdW": [11.7, 12.1, 12.3], "RPBE": [13.0, 13.1, 13.1], "range": [3.7, 3.0, 2.5], "range_without_RPBE": [2.4, 2.0, 1.7]}}}, "in_rev-vdW-DF2": {"apart": {"SiOC(CH3)(CHC(CH3)(O))*": "O to 1 Pt; C to 1 Pt (×2); Si to 3 Pt", "acac*": "O to 1 Pt (×2); C to 1 Pt (×2)", "Si*": "Si to 3 Pt"}, "along_the_path": {"before": {"eV_against_the_top_on_the_structures_mesh": -0.76, "parting_O14–Si15_Å": 1.67, "bonded": "O to 1 Pt; C to 1 Pt (×2); Si to 3 Pt"}, "top": {"eV_against_the_top_on_the_structures_mesh": 0.0, "parting_O14–Si15_Å": 2.33, "bonded": "O to 1 Pt; C to 1 Pt; Si to 3 Pt"}, "after": {"eV_against_the_top_on_the_structures_mesh": -0.03, "parting_O14–Si15_Å": 2.85, "bonded": "O to 1 Pt; C to 1 Pt; Si to 3 Pt"}}, "at_the_top": {"bonds_to_the_slab_Å": {"O6–Pt(s)": [2.17], "C7–Pt(s)": [2.12], "Si15–Pt(s)": [2.32, 2.33, 2.37]}, "own_bonds_Å": {"C1–C5": 1.5, "C5–O6": 1.24, "C5–C7": 1.5, "C7–C9": 1.5, "C9–C10": 1.5, "C9–O14": 1.25}, "bader_charge_e": 1.08, "bader_charges_e": {"C1": 0.01, "C5": 0.9, "O6": -1.04, "C7": -0.09, "C9": 0.87, "C10": -0.01, "O14": -1.16, "Si15": 1.29}, "work_function_eV": {"clean": 5.95, "with_it": 4.74}, "d_band_centre_of_the_bonded_atoms_when_clean_eV": -2.18, "largest_move_of_a_slab_atom_Å": 0.19, "wavenumbers_cm-1": "54i 17 76 99 123 126 136 172 181 196 204 231 257 327 353 459 487 555 609 660 804 865 936 949 979 1002 1021 1130 1171 1277 1330 1331 1392 1400 1411 1417 1492 1571 2914 2938 2962 2984 2999 3025 3064", "structure_Å": "C1 0.00 0.00 4.12; H2 0.99 -0.32 4.46; H3 -0.77 -0.25 4.86; H4 -0.01 1.10 4.00; C5 -0.32 -0.60 2.79; O6 0.58 -1.23 2.21; C7 -1.73 -0.43 2.30; H8 -2.13 0.54 2.64; C9 -2.60 -1.53 2.84; C10 -4.02 -1.20 3.20; H11 -4.68 -2.05 2.99; H12 -4.05 -1.03 4.29; H13 -4.39 -0.30 2.69; O14 -2.13 -2.66 3.10; Si15 -2.26 -4.52 1.68; Pt(s) 0.66 -1.47 0.05; Pt(s) -1.95 -0.36 0.19; Pt(s) -3.93 -4.81 0.10; Pt(s) -1.25 -5.97 0.11; Pt(s) -1.58 -3.12 -0.04"}}, "run_times": ["a search for a fragment's poses with the learned potential PET-MAD (91 atoms): 723 s on 16 vCPUs (Intel Xeon).", "a search for a step's saddles with the learned potential PET-MAD (91 atoms): 1,371 s on 16 vCPUs (AMD EPYC).", "rev-vdW-DF2 search for a saddle and its ends in our DFT code, with the learned potential PET-MAD choosing the steps, 2 runs (91 atoms): 980 to 1,534 s each on 16 vCPUs (AMD EPYC, Intel Xeon).", "rev-vdW-DF2 relaxation of a slab in our DFT code (76 atoms): 85 s on 16 vCPUs (Intel Xeon).", "rev-vdW-DF2 single point on a slab in our DFT code, with a search for lower electronic states, 3 runs (76 to 91 atoms): 26 to 950 s each on 16 vCPUs (AMD EPYC, Intel Xeon).", "r²SCAN+rVV10 single point on a slab in our DFT code, with a search for lower electronic states, 2 runs (76 to 91 atoms): 201 to 341 s each on 16 vCPUs (AMD EPYC).", "optB88-vdW single point on a slab in our DFT code, with a search for lower electronic states, 2 runs (76 to 91 atoms): 106 to 112 s each on 16 vCPUs (AMD EPYC).", "RPBE single point on a slab in our DFT code, with a search for lower electronic states, 2 runs (76 to 91 atoms): 88 to 104 s each on 16 vCPUs (AMD EPYC, Intel Xeon).", "searches for saddles and their ends with a learned potential, and not DFT (91 atoms): 19 s on one shared H100.", "rev-vdW-DF2 force constants of an adsorbate by finite differences in our DFT code, 3 runs (91 atoms): 664 to 1,989 s each on 16 vCPUs (AMD EPYC, Intel Xeon)."]}